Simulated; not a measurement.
{"formula": "Ba2Pt4SnGe3", "space_group": "P-4m2", "property": "plasma frequency and Fermi velocity", "method": {"name": "r²SCAN", "program": "The DFT code and BoltzTraP2 26.3.1", "known_error": "In our tests on 28 metals, its plasma frequencies missed the measured ones by 13% in the median and were mostly too high, most of all in the magnets Fe and FeSn, at 1.7 and 2.6 times the measured."}, "notes": ["BoltzTraP2 interpolated the bands from 252 irreducible k-points. The sums over the Fermi surface are at 300 K, without spin–orbit coupling. The plasma frequency is Drude's, unscreened. All electrons are taken to have one mean free path λ, which isn't calculated. Correlations that make electrons heavier are left out."], "values": {"plasma_frequency_eV": 4.34, "rms_fermi_velocity_1e5_m_per_s": 5.81, "resistivity_times_mean_free_path_1e-16_ohm_m2": 15.9, "lowest_plasma_frequency_eV": 2.91, "highest_plasma_frequency_eV": 4.9, "resistivity_times_mean_free_path_along_best_axis_1e-16_ohm_m2": 12.2, "resistivity_times_mean_free_path_along_worst_axis_1e-16_ohm_m2": 40.3}, "structure": {"cell": {"a": 4.586, "c": 10.308}, "sites": [["Ba", "2g", 0, 0.5, 0.2461], ["Pt", "1a", 0, 0, 0], ["Pt", "1b", 0.5, 0.5, 0], ["Pt", "2g", 0, 0.5, 0.6335], ["Sn", "1c", 0.5, 0.5, 0.5], ["Ge", "1d", 0, 0, 0.5], ["Ge", "2g", 0, 0.5, 0.8852]], "relaxed_in": "r²SCAN", "starting_structure": "a calculated one from the Alexandria database"}, "ground_state": {"method": "r²SCAN", "program": "dft", "energy_above_hull_meV_per_atom": 56, "magnetic_order": "none"}, "notes_on_the_results": {"notes": ["The plasma frequency is 4.90 eV in the ab plane and 2.91 along c, with a root mean square of 4.34. On their own k-mesh, these sums have 0.46 states per eV and atom at the Fermi level.", "The resistivity times λ is 12.2 × 10⁻¹⁶ Ω m² in the ab plane and 40.3 along c, with a harmonic mean of 15.9."]}, "run_times": {"this_property": ["r²SCAN single point with band energies (10 atoms, 196 k-points, bands at 50 k-points): 31 s on 4 vCPUs (AMD EPYC).", "r²SCAN single point with band energies, 4 runs (10 atoms, 196 k-points): from 15 s (bands at 252 k-points) to 38 s (bands at 320 k-points) on 16 vCPUs, summing to 1.7 min.", "BoltzTraP2, band interpolation and Boltzmann transport, 3 runs (10 atoms, 7 bands): from 5 s (50 irreducible k-points) to 6 s (252 irreducible k-points) on 4 vCPUs (AMD EPYC), summing to 16 s.", "Together these used 31 vCPU-minutes."]}}